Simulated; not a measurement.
{"formula": "Ag3Ga6Al", "space_group": "P-3m1", "property": "relaxed structure and formation energy", "method": {"name": "r²SCAN", "program": "dft", "known_error": "On alloys and other crystals with few anions or none in our tests, it missed measured formation enthalpies by 0.05 eV per atom and volumes by 1.5% on average. Its competing phases and elements may have used any of our builds. Put on one zero, their energies agreed within 0.13 meV per atom in nine of ten, but about one magnetic run in fifty ended in another state."}, "notes": ["A learned potential took the relaxation's first steps, and DFT finished it. No distortion of lower symmetry was looked for, except any that an order of spins or orbitals brings, so the crystal may be unstable against one.", "The hull is built from a list of measured and predicted phases of these elements, in the same method. Most of those were relaxed by a learned potential and then loosely by DFT, which in a few left the potential's cell as it was.", "In our tests the cohesive energies of 22 transition metals missed by 0.4 eV per atom on average, and a compound carries its elements' errors in proportion.", "The states at the Fermi level are averaged over about 0.1 eV.", "A label such as Ag1 counts that element's sites, in the structure's order.", "The formation energy is relative to fcc Ag, α-Ga and fcc Al.", "Our list of phases has no other structure of this formula, so none was compared."], "structure": {"cell": {"a": 3.056, "c": 21.154}, "sites": [["Ag", "1a", 0, 0, 0], ["Ag", "2c", 0, 0, 0.3009], ["Ga", "2d", "1/3", "2/3", 0.1004], ["Ga", "2d", "1/3", "2/3", 0.4019], ["Ga", "2d", "1/3", "2/3", 0.7996], ["Al", "1b", 0, 0, 0.5]], "relaxed_in": "r²SCAN", "before_relaxation": {"source": "a calculated one from the Alexandria database", "space_group": "P-3m1", "cell": {"a": 3.119, "c": 21.181}, "sites": [["Ag", "1a", 0, 0, 0], ["Ag", "2c", 0, 0, 0.2994], ["Ga", "2d", "1/3", "2/3", 0.1004], ["Ga", "2d", "1/3", "2/3", 0.401], ["Ga", "2d", "1/3", "2/3", 0.8017], ["Al", "1b", 0, 0, 0.5]]}}, "values": {"formation_energy_eV_per_atom": 0.059, "energy_above_hull_meV_per_atom": 85, "cohesive_energy_eV_per_atom": 2.86, "band_gap_eV": 0.0, "states_at_fermi_level_per_eV_per_atom": 0.27, "unenhanced_sommerfeld_coefficient_mJ_per_K2_per_mol_of_atoms": 0.64, "density_g_per_cm3": 7.46, "volume_Å3_per_atom": 17.11, "magnetic_order": "none", "dimensions_of_bonding": 3, "is_polar": false, "nearest_neighbours_Å": {"Ga–Al": 2.72, "Ga–Ga": 2.75, "Ag–Ga": 2.76}, "neighbours": {"Ag1": "6 Ga at 2.76 Å and 6 Ag at 3.06 Å [cuboctahedron]", "Ag2": "6 Ga (3 at 2.76 and 3 at 2.77 Å) and 6 Ag at 3.06 Å [cuboctahedron]", "Ga1": "9 Ga (3 at 2.75 and 6 at 3.06 Å) and 3 Ag at 2.76 Å [cuboctahedron]", "Ga2": "3 Al at 2.72 Å, 3 Ag at 2.77 Å and 6 Ga at 3.06 Å [anticuboctahedron]", "Ga3": "9 Ga (3 at 2.75 and 6 at 3.06 Å) and 3 Ag at 2.76 Å [cuboctahedron]", "Al": "6 Ga at 2.72 Å and 6 Al at 3.06 Å [cuboctahedron]"}, "lowest_mixture_of_other_formulas": [{"formula": "Ga", "share_of_atoms": 0.6}, {"formula": "Ag3Al", "space_group": "R3", "share_of_atoms": 0.4, "formation_energy_eV_per_atom": -0.064, "structure_is_from": "the Materials Project"}], "energy_above_that_mixture_meV_per_atom": 85}, "notes_on_the_results": {"notes": ["No lower state came from starting with parallel spins."]}, "run_times": {"relaxation_and_ground_state": ["The learned potential PET-MAD, first guess at the structure, which DFT may not use (10 atoms): 9 s on 4 vCPUs (AMD EPYC).", "r²SCAN single point, 5 runs (10 atoms): from 8 s (288 k-points, light settings) to 18 s (768 k-points) on 4 vCPUs (AMD EPYC), summing to 64 s.", "r²SCAN relaxation, 2 runs (10 atoms): 10 s (768 k-points, 4 steps) and 12 s (288 k-points, 8 steps) on 16 vCPUs (AMD EPYC).", "r²SCAN single point with band energies (10 atoms, 338 k-points, bands at 192 k-points): 11 s on 16 vCPUs (AMD EPYC).", "Together these used 14 vCPU-minutes."]}}